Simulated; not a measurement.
{"property": "adsorption energy", "adsorbate": "ZrCp(NMe2)3", "adsorbate_name": "(cyclopentadienyl)tris(dimethylamido)zirconium", "adsorbate_formula": "C11H23N3Zr", "surface": "Mo(110), with half a layer of O in threefold hollows (2×1)", "series": ["Adsorption of compounds of Zr on Mo(110), with half a layer of O in threefold hollows (2×1), changing the ligands", "Adsorption of ZrCp(NMe2)3 on metals with adsorbed O, changing the metal, with its usual cover of O", "Adsorption of ZrCp(NMe2)3 on the metals, nitrides and oxides that meet in selective deposition, changing the surface"], "definition": "The energy of the slab with one adsorbate, less those of the relaxed clean slab and the free adsorbate, so that a negative one means binding. It has no zero-point, thermal or spin–orbit term.", "method": "Plane-wave PAW DFT, with a dipole correction and Gaussian smearing of 0.2 eV, extrapolated to none. r²SCAN+rVV10 relaxed the slabs at a cutoff of 570 eV with a Γ-centred 3×3 mesh. rev-vdW-DF2 and vdW-DF2 each relaxed the lowest structure and its references again, with no search of its own (so a looser form may be lower in it) and with the slab scaled to its own lattice, at 510 eV (570 for vdW-DF2). The free adsorbate is in a box, at Γ with 0.01 eV of smearing, relaxed from a conformer that the learned potential OrbMol chose. The DFT code's cutoffs are the middle of a smooth edge, and its single points have its search for lower electronic states. The slab's runs have no spin.", "slab": "The slab was cut from the bulk crystal, with 4 atomic layers. The lowest 2 are held at the bulk's places. Its cell has 64 Mo and 8 O, and one adsorbate on one side, which is 0.89 per nm².", "search": "The learned potential PET-MAD with D3 and another learned potential proposed poses from 240 starts and 48 further moves. DFT took a few steps in 17 trials, and went on to relax 5. The search was for the whole molecule, and didn't look for its reactions, whose products may lie much lower. A further search with PET-MAD, from 80 more starts, let the molecule's ligands slip on its metal, and DFT's trials include its best whole poses. Starts were put in contact, so a barrier may lie between the gas and a structure here.", "known_errors": "This sort of face wasn't checked against measurements. On others r²SCAN+rVV10 mostly bound small adsorbates too strongly, with mean errors of 23% for atoms, radicals and CO on bare metals, 31% for other molecules there and 41% on bare conducting compounds. Against the RPA on its own structures, on Cu, Ru, Mo and TiN, r²SCAN+rVV10 bound molecules more strongly by 0.42 eV on average (44%, in 38 cases), and atoms and radicals by 0.45 eV (12%, in 17). rev-vdW-DF2 did so by 21% and 13%. In 70 random cases, two searches that were at least as thorough as this one differed by over 0.05 eV in five (by up to 1.2 eV, or about 50%), and in a sixth only one of them found a minimum with the molecule whole. So a lower structure is missed in a few per cent or more. In 25 cases, 1.3 to 2 times the area moved the energy by 0.02 eV on average (1%), and 0.19 at most. On ten metallic faces two more held layers moved CO's and O's energies by 0.06 eV on average (2%), and by 0.13 at most.", "notes": ["The pattern of O is borrowed from W(110)."], "adsorption_energy_eV": {"r²SCAN+rVV10": -2.23, "rev-vdW-DF2": -1.71, "vdW-DF2": -0.8}, "agreement": "The 3 functionals agree on the sign. They span 1.43 eV, or 64% of r²SCAN+rVV10's value.", "lower_product_from_another_start": {"about": "So in r²SCAN+rVV10 the whole adsorbate is at best metastable. The barrier to this wasn't calculated and may be high, and other products may lie lower.", "binding": "It is split into C9H17N2Zr (bonded to the surface's Mo and O) and C2H6N (bonded to the surface's Mo). Within the adsorbate 1 Zr–N bond opened.", "energy_from_the_same_zero_eV": {"r²SCAN+rVV10": -3.35, "rev-vdW-DF2": -2.9, "vdW-DF2": -2.12}}, "log10_of_the_desorption_rate_per_s": {"about": "Only an estimate, which takes the binding energy for the barrier. Its prefactor of 1e16 per second is assumed, and could be off by two or three powers of ten. Each 0.1 eV of error in the energy is about another, and r²SCAN+rVV10 mostly binds too strongly, so the true rate is probably higher, and may lie outside the range. A reaction may come first.", "150 °C": {"r²SCAN+rVV10": -11, "range_over_the_functionals": [-11, 6]}, "300 °C": {"r²SCAN+rVV10": -4, "range_over_the_functionals": [-4, 9]}}, "in_r²SCAN+rVV10": {"geometry": {"about": "A bond here is a distance within 0.4 Å of the sum of two covalent radii, or 0.3 Å with H.", "binding": "Its Zr is bonded to 2 O of the surface; 3 of its N are each bonded to 1 Mo of the surface.", "bonds_to_the_surface": {"adsorbate Zr (which had bonds to 5 C and 3 N) to surface O (which had bonds to 3 Mo)": {"ang": [2.16, 2.2], "bond_index_ICOBI": [0.48, 0.46]}, "adsorbate N (which had bonds to 2 C and 1 Zr) to surface Mo (which had 1 O among its neighbours)": {"ang": [2.38, 2.39], "bond_index_ICOBI": [0.39, 0.36]}, "adsorbate N (which had bonds to 2 C and 1 Zr) to surface Mo (which had 2 O among its neighbours)": {"ang": [2.41], "bond_index_ICOBI": [0.33]}}, "height_of_its_lowest_N_over_the_outermost_O_ang": 1.26, "its_most_changed_bonds_free_and_adsorbed_ang": {"Zr–N": [[2.061, 2.405], [2.073, 2.352], [2.061, 2.304]], "Zr–C": [[2.536, 2.603], [2.567, 2.631], [2.588, 2.632], [2.561, 2.6]], "C–N": [[1.444, 1.477], [1.442, 1.465], [1.446, 1.468], [1.445, 1.465]]}, "largest_move_in_the_slab_but_for_H_ang": {"Mo": 0.35}, "shortest_distance_to_its_periodic_images_ang": 2.58}, "parts_of_the_energy_eV": {"straining_the_slab": 1.13, "straining_the_adsorbate": 3.4, "between_its_periodic_images_without_the_slab": -0.05, "joining_the_two_in_those_shapes": -6.71}, "rVV10's_term_within_the_whole_eV": -1.54, "bader_charges_e": {"net_on_the_adsorbate's_atoms": 0.26, "at_its_closest_bonds_before_and_after": {"adsorbate Zr (which had bonds to 5 C and 3 N)": [2.31, 2.35], "surface O (which had bonds to 3 Mo)": [-1.09, -1.21], "surface Mo (which had 1 O among its neighbours)": [0.37, 0.56], "adsorbate N (which had bonds to 2 C and 1 Zr)": [-1.25, -1.18]}}, "dipole_of_the_free_adsorbate_debye": 0.41, "work_function_clean_and_covered_eV": [5.17, 3.61], "d_band_centre_of_the_clean_site_from_the_fermi_level_eV": {"Mo": -0.37}, "other_relaxed_structures": [{"binding": "Its H is near enough to the surface's Mo for a long or partial bond.", "closest_bonds": ["adsorbate H (which had bonds to 1 C) to surface Mo (which had 1 O among its neighbours), 2.31 Å"], "energy_from_the_same_zero_eV": -1.45}], "structure": {"about": "In Å, from the slab's nearest atom, with z along the outward normal.", "cell_ang": [[10.891, 0.0, 0.0], [-3.63, 10.268, 0.0], [0.0, 0.0, 32.0]], "adsorbate": ["Zr 0.91 -4.12 1.81", "C -0.08 -3.34 4.12", "C 1.12 -2.62 3.95", "C 2.17 -3.55 4.05", "C 1.63 -4.84 4.21", "C 0.22 -4.70 4.25", "H -1.07 -2.91 4.16", "H 1.22 -1.56 3.82", "H 3.22 -3.32 4.04", "H 2.20 -5.75 4.33", "H -0.49 -5.50 4.41", "C -2.35 -3.92 2.02", "N -1.19 -3.28 1.38", "C -1.32 -1.86 1.70", "H -2.28 -3.88 3.11", "H -3.28 -3.40 1.73", "H -2.46 -4.95 1.72", "H -1.71 -1.71 2.72", "H -2.08 -1.37 1.05", "H -0.39 -1.31 1.60", "C 1.19 -7.14 2.15", "N 0.12 -6.32 1.54", "C -1.09 -6.95 2.07", "H 1.03 -7.20 3.24", "H 1.16 -8.17 1.77", "H 2.19 -6.76 1.96", "H -1.08 -8.03 1.85", "H -1.16 -6.85 3.16", "H -2.00 -6.57 1.63", "C 3.54 -2.05 1.74", "N 3.15 -3.39 1.32", "C 4.17 -4.34 1.77", "H 2.81 -1.30 1.39", "H 4.53 -1.77 1.35", "H 3.61 -1.94 2.83", "H 3.91 -5.36 1.47", "H 5.17 -4.12 1.38", "H 4.27 -4.34 2.86"], "nearest_atoms_of_the_slab": ["O 0.00 0.00 0.00", "O 1.84 -5.17 0.16", "O -3.78 -5.23 -0.01", "O 0.93 -2.61 0.21", "O -2.88 -7.80 0.01", "O 2.71 -7.76 -0.02", "O -4.58 -2.60 0.03", "Mo -1.50 -0.87 -1.16", "O 5.41 -0.05 0.03", "Mo 0.23 -6.09 -0.82", "Mo -0.64 -3.53 -0.93", "Mo 2.39 -3.48 -0.97", "Mo 4.89 -3.46 -1.17", "Mo 3.96 -0.85 -1.18", "Mo -2.33 -6.16 -1.11", "Mo 3.14 -6.11 -1.14", "Mo -3.20 -3.58 -1.12", "Mo 1.35 -1.01 -1.11", "Mo 1.22 -8.59 -1.17", "Mo -4.09 -0.99 -1.11", "Mo -1.37 -8.70 -1.09", "Mo 5.73 -6.04 -1.21"]}}, "as_the_other_functionals_relaxed_it": {"rev-vdW-DF2": {"lattice_longer_by_percent": 0.1, "bond_from_its_Zr_to_O_ang": 2.18}, "vdW-DF2": {"lattice_longer_by_percent": 2.7, "bond_from_its_Zr_to_O_ang": 2.24}}, "orbital_levels_from_the_vacuum_eV": {"about": "An empty level within 1.2 eV of the vacuum is left out.", "r²SCAN+rVV10": {"free_adsorbate": {"highest_filled": -4.51}}}, "runs_below": "They are those on the slab with its adsorbate, and any that ran out of memory. The references' had like inputs, and are left out with their warnings. The first steps were stopped after six on purpose, which the DFT code can call a failure.", "run_times": ["run in the DFT code that needed more memory, 14 runs: 65 to 320 s each on 8 vCPUs (AMD EPYC, Intel Xeon).", "relaxations with a learned potential, and not DFT (110 atoms): 21 s on one shared H100.", "search for poses with the learned potential PET-MAD-S 1.6.0 and D3, 2 runs (110 atoms): 1,444 to 1,950 s each on 16 vCPUs (AMD EPYC).", "r²SCAN+rVV10 first steps from several poses in the DFT code, 5 runs (110 atoms): 1,077 to 3,585 s each on 16 vCPUs (AMD EPYC, Intel Xeon).", "r²SCAN+rVV10 relaxation, 5 runs (110 atoms): 680 to 4,580 s each on 16 vCPUs (AMD EPYC, Intel Xeon).", "r²SCAN+rVV10 single point, 3 runs (110 atoms): 519 to 721 s each on 16 vCPUs (Intel Xeon).", "rev-vdW-DF2 relaxation, 2 runs (110 atoms): 1,721 to 2,801 s each on 8 vCPUs (Intel Xeon).", "rev-vdW-DF2 single point, 2 runs (110 atoms): 140 to 152 s each on 16 vCPUs (Intel Xeon).", "vdW-DF2 relaxation, 2 runs (110 atoms): 847 to 2,239 s each on 16 vCPUs (AMD EPYC).", "vdW-DF2 single point, 2 runs (110 atoms): 116 to 368 s each on 16 vCPUs (Intel Xeon)."]}